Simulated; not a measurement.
{"formula": "Fe5Pt4", "space_group": "I4/mmm", "property": "relaxed structure and formation energy", "method": {"name": "r²SCAN", "program": "our DFT code", "known_error": "On magnetic metals in our tests, it missed measured formation enthalpies by 0.08 eV per atom and volumes by 2% on average. Its competing phases and elements may have used one too. Put on one zero, their energies agreed within 0.13 meV per atom in nine of ten, but about one magnetic run in fifty ended in another state."}, "notes": ["A learned potential took the relaxation's first steps, and DFT finished it. No distortion of lower symmetry was looked for, except any that an order of spins or orbitals brings, so the crystal may be unstable against one.", "The values with spin–orbit coupling rest on a further run, with no atom moved and the spins started along c. All the others leave it out. In our tests on six compounds, our DFT code and VASP differed by 0.01 eV per atom on average in the coupling's effect on the formation energy.", "The hull is built from a list of measured and predicted phases of these elements, in the same method. Most of those were relaxed by a learned potential and then loosely by DFT, which in a few left the potential's cell as it was.", "In our tests the cohesive energies of 22 transition metals missed by 0.4 eV per atom on average, and a compound carries its elements' errors in proportion.", "The states at the Fermi level are averaged over about 0.1 eV.", "A label such as Fe1 counts that element's sites, in the structure's order.", "The formation energy is relative to ferromagnetic bcc Fe and fcc Pt.", "Our list of phases has no other structure of this formula, so none was compared.", "r²SCAN puts the magnetic metals Cr, Fe and Co too low in energy beside many of their compounds, so one that has been made can seem unstable, most of all where that element is among its competing phases. In our tests, the formation energies of CoSb, Co₂P, Zr₂Co, HfCo₂, FeGe, FeSi and Cr₃Si lay about 0.1 to 0.2 eV per atom above measured ones, but those of Pt's alloys with Cr or Fe (CrPt₃, FePt, FePt₃ and Fe₃Pt) lay about as far below.", "r²SCAN can give a metal moments that are too large, or that the real one lacks, and can choose the wrong order."], "structure": {"cell": {"a": 8.21, "c": 3.683}, "sites": [["Fe", "2a", 0, 0, 0], ["Fe", "8h", 0.3328, 0.3328, 0], ["Pt", "8i", 0.321, 0, 0]], "relaxed_in": "r²SCAN", "before_relaxation": {"source": "a calculated one from the Alexandria database", "space_group": "I4/mmm", "cell": {"a": 8.112, "c": 3.779}, "sites": [["Fe", "2a", 0, 0, 0], ["Fe", "8h", 0.334, 0.334, 0], ["Pt", "8i", 0.3207, 0, 0]]}}, "values": {"formation_energy_eV_per_atom": -0.25, "energy_above_hull_meV_per_atom": 61, "cohesive_energy_eV_per_atom": 5.37, "band_gap_eV": 0.0, "states_at_fermi_level_per_eV_per_atom": 0.59, "unenhanced_sommerfeld_coefficient_mJ_per_K2_per_mol_of_atoms": 1.38, "density_g_per_cm3": 14.18, "volume_Å3_per_atom": 13.79, "magnetic_order": "ferromagnetic", "kind_of_order_is_decided_in_this_method": true, "net_moment_μB_per_formula_unit": 16.92, "formation_energy_with_spin_orbit_eV_per_atom": -0.238, "band_gap_with_spin_orbit_eV": 0.0, "states_at_fermi_level_with_spin_orbit_per_eV_per_atom": 0.64, "dimensions_of_bonding": 3, "is_polar": false, "nearest_neighbours_Å": {"Fe–Pt": 2.62}, "neighbours": {"Fe1": "4 Pt at 2.64 Å and 8 Fe at 2.68 Å [cuboctahedron]", "Fe2": "6 Pt (4 at 2.62 and 2 at 2.73 Å) and 6 Fe (2 at 2.66, 2 at 2.68 and 2 at 2.75 Å) [cuboctahedron]", "Pt": "7 Fe (4 at 2.62, 1 at 2.64 and 2 at 2.73 Å) and 5 Pt (4 at 2.78 and 1 at 2.94 Å) [cuboctahedron]"}, "lowest_mixture_of_other_formulas": [{"formula": "FePt", "space_group": "P4/mmm", "share_of_atoms": 0.778, "formation_energy_eV_per_atom": -0.341, "structure_is_from": "the Materials Project"}, {"formula": "Fe3Pt", "space_group": "Pm-3n", "share_of_atoms": 0.222, "formation_energy_eV_per_atom": -0.207, "structure_is_from": "Alexandria"}], "energy_above_that_mixture_meV_per_atom": 61}, "notes_on_the_results": {"notes": ["The Fe₃Pt in the mixture lies 52 meV per atom below a measured form, which is in space group Pm-3m (COD 1523353).", "The relaxed crystal is itself among the listed phases, one from Alexandria."]}, "run_times": {"relaxation_and_ground_state": ["The learned potential PET-OMat, first guess at the structure, which DFT may not use (9 atoms): 10 s on 4 vCPUs (Intel Xeon).", "Our DFT code, r²SCAN single point, 8 runs (9 atoms): from 9 s (81 k-points, spin-polarised) to 29 s (648 k-points, spin-polarised) on 4 vCPUs (AMD EPYC), summing to 2.4 min.", "Our DFT code, r²SCAN single point, 6 runs (spin-polarised): from 10 s (18 atoms, 192 k-points, light settings) to 19 s (36 atoms, 96 k-points, light settings) on 16 vCPUs, summing to 84 s.", "Our DFT code, r²SCAN relaxation, 2 runs (spin-polarised): 12 s (9 atoms, 320 k-points, 5 steps) and 18 s (18 atoms, 160 k-points, 6 steps) on 16 vCPUs (AMD EPYC).", "Our DFT code, r²SCAN single point (9 atoms, 375 k-points, spin-polarised, light settings): 24 s on 4 vCPUs (AMD EPYC).", "Our DFT code, r²SCAN single point (18 atoms, 192 k-points, spin-polarised, light settings): 40 s on 16 vCPUs (AMD EPYC).", "Our DFT code, r²SCAN relaxation, 2 runs (18 atoms, 160 k-points, spin-polarised): 40 s (2 steps) and 4.0 min (10 steps) on 16 vCPUs (AMD EPYC).", "Our DFT code, r²SCAN single point with band energies (9 atoms, 648 k-points, bands at 159 k-points, spin-polarised): 18 s on 16 vCPUs (AMD EPYC).", "Our DFT code, r²SCAN single point with density of states (9 atoms, 192 k-points, 1,536-point k-mesh for the density of states, spin-polarised): 9 s on 16 vCPUs (AMD EPYC).", "Our DFT code, r²SCAN+SOC single point with density of states (9 atoms, 192 k-points, 1,536-point k-mesh for the density of states): 96 s on 16 vCPUs (AMD EPYC).", "Together these used 2.7 vCPU-hours."]}}